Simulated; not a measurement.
{"formula": "Rb2NbSBr5", "space_group": "I4mm", "property": "effective masses", "method": {"name": "r²SCAN+rVV10 without spin–orbit coupling or phonons, as the bare bands' conductivity masses, averaged over each edge's carriers at 300 K", "program": "The DFT code and BoltzTraP2 26.3.1", "known_error": "In our tests against HSE06 with spin–orbit coupling, r²SCAN's mean masses were 8% off for the electrons of 12 semiconductors and 13% off for the holes of nine, which were mostly too light."}, "notes": ["A carrier's mass is the harmonic mean over directions.", "The distance to the next band is the least at one k-point, among the states within 0.1 eV of the edge.", "Spin–orbit coupling splits a degenerate valence top, and can make the holes' density-of-states mass lighter.", "Values are capped at 50 mₑ. A heavier mass is only rough, and the interpolation's noise can make it far too light.", "Coordinates of k are in the reciprocal axes of the conventional cell.", "The remaining notes are on the crystal's structure and ground state.", "The gap of a halide in r²SCAN+rVV10 is typically 25 to 35% too narrow, by our tests."], "values": {"electron_mass_mₑ": 1.5, "electron_masses_by_direction_mₑ": {"in the ab plane": 0.99, "along c": "over 50"}, "electron_density_of_states_mass_mₑ": 3.0, "effective_density_of_conduction_states_at_300_K_per_cm3": 1.3e+20, "conduction_bottom_at": "zone-boundary point k = (0, 0, 1)", "distance_to_the_next_conduction_band_eV": 0.68, "hole_mass_mₑ": 1.5, "hole_masses_by_direction_mₑ": {"in the ab plane": 2.4, "along c": 0.91}, "hole_density_of_states_mass_mₑ": 3.9, "effective_density_of_valence_states_at_300_K_per_cm3": 1.9e+20, "valence_top_at": "Γ", "distance_to_the_next_valence_band_eV": 0.0}, "structure": {"cell": {"a": 7.296, "c": 10.536}, "sites": [["Rb", "4b", 0, 0.5, 0], ["Nb", "2a", 0, 0, 0.2231], ["S", "2a", 0, 0, 0.0156], ["Br", "2a", 0, 0, 0.4885], ["Br", "8c", 0.2474, 0.2474, 0.2516]], "relaxed_in": "r²SCAN+rVV10", "starting_structure": "a calculated one from the Alexandria database"}, "ground_state": {"method": "r²SCAN+rVV10", "program": "dft", "energy_above_hull_meV_per_atom": 0, "magnetic_order": "none"}, "notes_on_the_results": {"notes": ["Electrons, whose edge lies at the zone-boundary point k = (0, 0, 1): 0.99 mₑ in the ab plane and 110 along c, with a harmonic mean of 1.48. Their density-of-states mass, with all bands and valleys, is 3.00 mₑ. At the edge's own wavevector, the next band lies 1.17 eV higher. Among the states within 0.1 eV of the edge, that vertical distance falls to about 0.68 eV.", "Two bands meet at the valence top, to within 5 meV."]}, "run_times": {"this_property": ["r²SCAN+rVV10 single point with band energies (9 atoms, 75 k-points, bands at 27 k-points): 10 s on 4 vCPUs (AMD EPYC).", "r²SCAN+rVV10 single point with band energies, 4 runs (9 atoms, 75 k-points): from 10 s (bands at 161 k-points) to 52 s (bands at 320 k-points) on 16 vCPUs, summing to 2.2 min.", "BoltzTraP2, band interpolation and Boltzmann transport (9 atoms, 5 bands, 407 irreducible k-points): 7 s on 4 vCPUs (AMD EPYC).", "Together these used 36 vCPU-minutes."]}}